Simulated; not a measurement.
{"formula": "C10H8MnN6O4S2", "space_group": "P-1", "property": "band gap and magnetic moments under pressure", "method": {"name": "r²SCAN+rVV10, from cells of slightly less and more volume with the shape and atoms relaxed, at 0 K", "program": "dft", "known_error": "In our tests of r²SCAN on nine mostly stiff crystals without moments, the gap's dE/d ln V was on average 1.0 eV from the measured one and its dE/dP 7 meV per GPa, though a soft crystal's error per GPa can be many times that, and those tests say nothing of a magnet's slopes."}, "notes": ["Its molecules, chains or layers are only weakly bound to one another, so the modulus, and any slope per GPa, is rough.", "The remaining notes are on the crystal's structure and ground state.", "Without a U, the gap in r²SCAN+rVV10 of a compound with moments on an open d shell can be several times too narrow.", "r²SCAN+rVV10 can choose the wrong magnetic order, or give one to a crystal that really has none."], "caution": "Some of these results are doubtful; see the notes after them.", "structure": {"cell": {"a": 6.846, "b": 7.014, "c": 8.114, "alpha": 83.77, "beta": 67.2, "gamma": 75.21}, "sites": [["Mn", "1a", 0, 0, 0], ["C", "2i", 0.1562, 0.304, 0.6821], ["C", "2i", 0.1834, 0.9079, 0.5298], ["C", "2i", 0.1976, 0.0042, 0.3715], ["C", "2i", 0.3528, 0.5405, 0.9197], ["C", "2i", 0.4293, 0.3509, 0.9654], ["O", "2i", 0.0283, 0.177, 0.1865], ["O", "2i", 0.351, 0.8714, 0.9125], ["N", "2i", 0.0144, 0.0947, 0.3412], ["N", "2i", 0.0674, 0.2241, 0.8166], ["N", "2i", 0.4238, 0.6899, 0.9544], ["H", "2i", 0.2355, 0.5807, 0.8557], ["H", "2i", 0.3249, 0.8336, 0.5605], ["H", "2i", 0.3507, 0.0159, 0.266], ["H", "2i", 0.3739, 0.2279, 0.9445], ["S", "2i", 0.2802, 0.4119, 0.5006]], "relaxed_in": "r²SCAN+rVV10", "starting_structure": "a measured one from the Crystallography Open Database"}, "values": {"gap_slope_with_pressure_meV_per_GPa": -45.8, "gap_slope_with_log_volume_eV": 0.75, "least_direct_gap_slope_with_log_volume_eV": 0.7, "log_moment_slope_with_log_volume": 0.06, "hydrostatic_bulk_modulus_GPa": 16.4}, "ground_state": {"method": "r²SCAN+rVV10", "program": "dft", "energy_above_hull_meV_per_atom": 455, "band_gap_eV": 1.04, "magnetic_order": "antiferromagnetic"}, "notes_on_the_results": {"notes": ["With 2% less and more volume (steps of 0.02 in ln V), and the shape and atoms relaxed, in the same magnetic order, the pressure changes by +0.36 and −0.29 GPa, which is a bulk modulus of 16.4 GPa. Each 1% of volume changes a by 0.28%, b by 0.45% and c by 0.30%, and the angles too.", "The r²SCAN+rVV10 gap changes by −16 meV when squeezed and by +15 meV when stretched, so dE/d ln V is 0.75 eV and dE/dP is −45.8 meV per GPa.", "The least direct gap changes by −14 meV when squeezed and by +14 meV when stretched, so its dE/d ln V is 0.70 eV and its dE/dP is −42.4 meV per GPa.", "The integral of the spin density's size, which is 0.17 μB per atom, changes by −0.13% when squeezed and by +0.12% when stretched, so d ln m/d ln V is 0.06.", "A slope of under 1 eV in the volume is within the method's error, so even its sign is unsure.", "The remaining notes are on the crystal's structure and ground state.", "Its volume ends 5% smaller than in the measured structure from which it began. The calculation leaves out thermal and zero-point expansion."]}, "run_times": {"this_property": ["r²SCAN+rVV10 relaxation in a fixed cell, 11 runs (62 atoms, 60 k-points, spin-polarised): from 80 s (1 step) to 3.2 min (7 steps) on 16 vCPUs (AMD EPYC), summing to 27 min.", "r²SCAN+rVV10 single point with band energies, 3 runs (62 atoms, 60 k-points, spin-polarised): from 55 s (bands at 38 k-points) to 75 s (bands at 52 k-points) on 16 vCPUs (AMD EPYC), summing to 3.3 min.", "Together these used 8.0 vCPU-hours."]}}